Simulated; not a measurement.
{"formula": "Sr3Pd2Al3", "space_group": "Pnma", "property": "orbital make-up of the electronic states", "method": {"name": "r²SCAN, with Löwdin's projections of the states", "program": "our DFT code", "known_error": "In our tests on 61 crystals, our DFT code and VASP agreed within 0.05 eV on a centre and 1 point on a share nine times in ten, but another choice of orbitals often changes a share by 10 to 60% of itself, and typically moves a centre by 0.1 eV, or by 0.3 for an early metal's d and 0.7 for a metal's p."}, "notes": ["Our DFT code projects the states on free atoms' orbitals, made orthogonal by Löwdin's method, and our own script averages over energy, so counts and shares are approximate.", "A shell's centre is the mean energy of the middle 80% of its filled states, over all its element's atoms, and its marks are the means around their 10% and 90% points. Its count includes its share of the bonds, so a formally empty shell has one too.", "Energies are from the Fermi level, and states are counted down to −12 eV, or −17 for Al 3p. A shell may have gaps between its marks, so its centre is a mean and needn't be a level. Weight in a distant band can pull a mark far out, and the centre too.", "Densities of states are of both spins, and are converged to about 5%, except beside narrow peaks and in dips. Those at the Fermi level are averaged over about 0.1 eV, so beside a steep edge they take in its tail.", "The rest of the states lies in shells that aren't named, such as most elements' outer s, or in no orbital, as between the atoms. Most metals' empty p shells aren't projected on, so their neighbours' counts and shares take in part of that weight.", "The empty d shell of Sr is projected on for the shares, and not for the counts.", "The d shell of Sr is wide enough to take in part of the neighbours' states, so its weight at the Fermi level can be too high."], "values": {"filled_shells": {"Pd 4d": {"electrons_per_atom": 9.4, "centre_eV": -3.42, "lower_mark_eV": -4.3, "upper_mark_eV": -2.6}, "Al 3p": {"electrons_per_atom": 2.5, "centre_eV": -1.86, "lower_mark_eV": -4.3, "upper_mark_eV": -0.2}}, "states_at_the_fermi_level_per_eV_per_atom": 0.67, "mean_states_per_eV_per_atom_in_ranges_from_the_fermi_level": {"−1.5 to 0 eV": 0.51, "−0.3 to 0 eV": 0.67, "0 to 0.3 eV": 0.68, "0 to 1.5 eV": 0.62}, "shares_at_the_fermi_level_percent": {"Al 3p": 48, "Sr 4d": 32, "Pd 4d": 9, "the rest": 10}, "states_at_the_fermi_level_per_eV_per_atom_of_its_element": {"Sr 4d": 0.58, "Pd 4d": 0.24, "Al 3p": 0.86}}, "structure": {"cell": {"a": 8.289, "b": 15.765, "c": 6.275}, "sites": [["Sr", "4c", 0.1874, 0.25, 0.1069], ["Sr", "8d", 0.0366, 0.1081, 0.6137], ["Pd", "8d", 0.129, 0.5958, 0.8754], ["Al", "4c", 0.337, 0.25, 0.5779], ["Al", "8d", 0.1592, 0.0371, 0.1053]], "relaxed_in": "r²SCAN", "starting_structure": "a calculated one from the Alexandria database"}, "ground_state": {"method": "r²SCAN", "program": "our DFT code", "energy_above_hull_meV_per_atom": 95, "magnetic_order": "none"}, "notes_on_the_results": {"notes": ["Within 1.5 eV of the Fermi level the density of states, per eV and atom and averaged over about 0.1 eV, is highest (0.75) at +0.90 eV. Within 1.5 eV of the Fermi level it is lowest (0.39) at the lower end of that range."]}, "run_times": {"this_property": ["Our DFT code, r²SCAN single point with density of states, 2 runs (32 atoms, 90 k-points, 440-point k-mesh for the density of states): 3.8 to 9.1 min each on 16 vCPUs (Intel Xeon).", "Of these, the runs added for the analysis of the shells (methods run: r²SCAN) used 61 vCPU-minutes.", "Of these, the runs added for the analysis of the Fermi level (methods run: r²SCAN) used 2.4 vCPU-hours.", "A calculation may also rest on runs that weren't added for it."]}}